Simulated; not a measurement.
{"what": "The passage of one Cd atom through monolayer 1H-WS₂ with a vacancy of one W and three of its S neighbours (cut from the upper face).", "series": ["Metals through monolayer 1H-WS₂ with a vacancy of one W and three of its S neighbours (cut from the upper face) (the metal changes)", "Cd through openings in monolayer 1H-WS₂ (the opening changes)"], "method": "Plane-wave PAW DFT in our DFT code, with a smooth cutoff about 390 eV, Gaussian smearing of 0.01 eV, a dipole correction and a search for lower electronic states at each minimum and top. Structures, and every value that names no other method, are from r²SCAN+rVV10 on Γ alone, at its own lattice constant. The values of HSE06+rVV10, rev-vdW-DF2, RPBE are single points at those structures, and not their own minima or saddles. HSE06's rVV10 has our DFT code's own fitted damping. RPBE has no dispersion. Each value under energies includes the change that r²SCAN+rVV10 gave on a Γ-centred 3×3 k-mesh. The periodic cell is neutral, with one guest, and the sheet free-standing, with no substrate, metal film or field. Energies are static, with no zero-point or thermal terms, and with collinear spin and no spin–orbit coupling.", "search": "The learned potential PET-MAD-S 1.6 proposed the structures: it dropped the atom on up to ten spots of each face (or of one, where they're alike) and put it at 16 random places in the sheet, all within 2.4 Å of the defect's middle, and relaxed 8 ways through, of which 1 had its minima relaxed in DFT. The minima and tops given here were then relaxed in r²SCAN+rVV10, with every atom free and the cell fixed, the tops by a climbing elastic band. The atom was also dropped into the widest channel in r²SCAN+rVV10 itself. The path is the lowest over all those hops, which may be joined through copies by symmetry. Hops that looked far lower than the highest weren't climbed. No path was tried on which the atom stays behind in place of one of the sheet's, so a lower route may exist.", "lab_check": "The barriers are unchecked, as we found no measured one for a metal's passage through a known opening. Against related measurements, mostly on supported sheets or bulk crystals, r²SCAN+rVV10 missed two of our marks. Taking a top under the free atom's energy plus 0.3 eV as passable, it gave 4 of 5 reported outcomes (3 of them inferred with DFT's help), but not the only one that was blocked, Au at bilayer silica. For K on graphene it gave a binding 46% (0.46 eV) stronger, and a height just over 7% lower, than those on graphite, against marks of 25% and 7%. It met our marks on 6 bond lengths in graphene's holes (1.2% off on average; 4 are EXAFS fits of N-doped carbon powders) and on adatoms' sites and magnetism (5 of 6 right, but not Co's site).", "known_errors": "The search can miss a lower path or minimum. A second one, with other random starts and twice the effort, moved 5 of 58 random cases' barriers by over 0.1 eV: one down by 0.4 eV (53%), and four up by 8 to 14%. Another learned potential led DFT to a barrier over 0.1 eV lower in 2 of 27 (by 4 to 5%), and to such a deeper minimum in 1 of 28 (by 7% of its binding). Cells about twice as large moved 10 barriers by 0.05 eV on average (1.5% of their mean, but 45% of the smallest), and their binding energies by up to 7%, though the cases that depend most on the k-mesh weren't among them. In 4 cases VASP, on the same structures, differed by up to 0.02 eV in the barrier (at most 8%) and up to 0.13 eV in the binding energy (29% of that one).", "definitions": "A minimum counts if the guest has pulled none of the sheet's atoms from its place and lies within 3.2 Å of the defect's axis, or else only where no other was found. A landing is the lowest such one that an atom dropped from that side relaxed into, which can lie within the sheet, or at which the proposed paths stopped at over 2.1 Å from the middle on that side, if the way from there has the same top. A barrier is the path's top over that landing, so it leaves out the energy to get away again afterwards. The binding energy is the free atom's and the empty sheet's, less that of the deepest minimum that counts, which needn't lie on the path. A height is over the sheet's middle plane, as that lies about the atom. The solid metal is hcp Cd.", "empty_sheet": {"cell": "W26S51", "unstrained_lattice_constant_A": 3.17, "faces_are_alike": false, "widest_straight_channel_radius_to_the_nuclei_A": 1.7, "cell_moment_muB": {"r²SCAN+rVV10": 0.0, "HSE06+rVV10": 0.0, "rev-vdW-DF2": 0.0, "RPBE": 0.0}, "highest_filled_and_lowest_empty_level_from_the_upper_vacuum_eV": {"r²SCAN+rVV10": [-5.67, -4.69], "HSE06+rVV10": [-5.92, -4.55]}, "about": "This is the lowest form that was found from starts near the plain cut. One whose atoms have hopped to other sites could be lower.", "largest_move_as_the_opening_relaxed_A": 2.45, "rebuilt": "Its lowest form that was found, which is used here, has moved one S from a height of -1.6 to 0.8 Å."}, "free_atom_moment_muB": {"r²SCAN+rVV10": 0.0, "HSE06+rVV10": 0.0, "rev-vdW-DF2": 0.0, "RPBE": 0.0}, "outcome": "In r²SCAN+rVV10 the opening holds the atom 0.9 eV more tightly than the perfect sheet does, so getting away costs more than passing.", "energies": {"barrier_from_above_eV": {"r²SCAN+rVV10": 0.49, "HSE06+rVV10": 0.47, "rev-vdW-DF2": 0.56, "RPBE": 0.59}, "barrier_from_below_eV": {"r²SCAN+rVV10": 0.53, "HSE06+rVV10": 0.48, "rev-vdW-DF2": 0.55, "RPBE": 0.59}, "binding_energy_eV": {"r²SCAN+rVV10": 1.07, "HSE06+rVV10": 1.1, "rev-vdW-DF2": 0.63, "RPBE": -0.02}, "top_over_the_free_atom_eV": {"r²SCAN+rVV10": -0.54, "HSE06+rVV10": -0.63, "rev-vdW-DF2": -0.08, "RPBE": 0.61}, "deepest_minimum_over_the_solid_metal_eV": {"r²SCAN+rVV10": 0.25}, "top_over_the_solid_metal_eV": {"r²SCAN+rVV10": 0.79}, "deepest_minimum_over_an_adatom_on_the_perfect_sheet_eV": {"r²SCAN+rVV10": -0.86, "HSE06+rVV10": -0.88, "rev-vdW-DF2": -0.47, "RPBE": -0.13}, "top_over_an_adatom_on_the_perfect_sheet_eV": {"r²SCAN+rVV10": -0.33, "HSE06+rVV10": -0.4, "rev-vdW-DF2": 0.08, "RPBE": 0.46}}, "agreement": {"barrier_from_above": "The 4 functionals span 0.12 eV (24% of r²SCAN+rVV10's value), and agree on the sign.", "binding_energy": "The 4 functionals span 1.12 eV (105% of r²SCAN+rVV10's value), and differ in sign.", "top_over_the_free_atom": "The 4 functionals span 1.24 eV (230% of r²SCAN+rVV10's value), and differ in sign."}, "rates": {"about": "log₁₀ of the passages a second of an atom at the upper landing, by Arrhenius's law with an assumed, and not calculated, attempt frequency of 10¹³ per second. It leaves out getting away on the far side, and the atom's leaving by easier ways.", "at_100_C": {"r²SCAN+rVV10": 6.4, "HSE06+rVV10": 6.7, "rev-vdW-DF2": 5.4, "RPBE": 5.0, "spread_in_decades": 1.6}, "at_400_C": {"r²SCAN+rVV10": 9.3, "HSE06+rVV10": 9.5, "rev-vdW-DF2": 8.8, "RPBE": 8.6, "spread_in_decades": 0.9}}, "landing_from_above": {"height_A": 1.17, "nearest_neighbours_A": {"S": [2.47], "W": [2.78, 3.04, 3.25]}, "guest_hirshfeld_moment_muB": 0.0, "guest_bader_charge_e": 0.49, "largest_move_of_a_sheet_atom_A": 0.7, "cell_moment_muB": {"r²SCAN+rVV10": 0.0, "HSE06+rVV10": 0.0, "rev-vdW-DF2": 0.0, "RPBE": 0.0}, "highest_filled_and_lowest_empty_level_from_the_upper_vacuum_eV": {"r²SCAN+rVV10": [-5.55, -4.87], "HSE06+rVV10": [-5.78, -4.77]}}, "landing_from_below": {"height_A": -2.08, "nearest_neighbours_A": {"S": [2.6, 2.6], "W": [2.85, 2.85]}, "guest_hirshfeld_moment_muB": 0.0, "guest_bader_charge_e": 0.54, "largest_move_of_a_sheet_atom_A": 0.46, "cell_moment_muB": {"r²SCAN+rVV10": 0.0, "HSE06+rVV10": 0.0, "rev-vdW-DF2": 0.0, "RPBE": 0.0}, "highest_filled_and_lowest_empty_level_from_the_upper_vacuum_eV": {"r²SCAN+rVV10": [-5.49, -4.94], "HSE06+rVV10": [-5.71, -4.83]}}, "top_of_the_path": {"height_A": -0.61, "nearest_neighbours_A": {"S": [2.43, 2.43, 2.46], "W": [2.87, 2.87]}, "guest_hirshfeld_moment_muB": 0.0, "guest_bader_charge_e": 0.57, "largest_move_of_a_sheet_atom_A": 0.84, "cell_moment_muB": {"r²SCAN+rVV10": 0.0, "HSE06+rVV10": 0.0, "rev-vdW-DF2": 0.0, "RPBE": 0.0}, "highest_filled_and_lowest_empty_level_from_the_upper_vacuum_eV": {"r²SCAN+rVV10": [-5.62, -5.16], "HSE06+rVV10": [-5.84, -5.06]}, "energy_of_bending_the_sheet_alone_eV": 1.58}, "path": {"about": "From above to below, in r²SCAN+rVV10, without the finer mesh. Energies count from the landing from above, and the images' include the smearing's entropy.", "steps": [{"minimum_eV": 0.0, "height_A": 1.17, "nearest_neighbours_A": {"S": [2.47], "W": [2.78, 3.04, 3.25]}}, {"hop": "climbed", "top_eV": 0.52, "images_height_A": [1.17, 0.89, 0.35, -0.1, -0.61, -1.37, -2.08], "images_eV": [0.0, 0.05, 0.23, 0.42, 0.52, 0.29, -0.02], "images_cell_moment_muB": [0, 0, 0, 0, 0, 0, 0]}, {"minimum_eV": -0.02, "height_A": -2.08, "nearest_neighbours_A": {"S": [2.6, 2.6], "W": [2.85, 2.85]}}], "crosses_this_far_from_the_axis_A": 0.0}, "structures": {"about": "Cartesian positions in Å, from r²SCAN+rVV10, of the guest and of 24 of the sheet's atoms about its way.", "cell": [[14.265, 8.236, 0.0], [-14.265, 8.236, 0.0], [0.0, 0.0, 17.0]], "empty": ["W 3.17 0.02 -0.01", "S 4.71 -0.87 1.56", "S 4.72 -0.92 -1.58", "S -2.96 1.71 1.44", "S -3.17 1.83 -1.69", "S 1.16 -0.67 0.84", "W -1.57 2.78 -0.19", "S 0.06 1.61 -1.25", "S -1.55 4.51 1.47", "W 1.62 2.80 -0.10", "S 3.09 1.85 1.53", "S 3.17 1.78 -1.62", "S 1.56 4.56 1.51", "S 1.63 4.58 -1.64", "W -1.62 -2.80 -0.10", "S -0.05 -3.60 1.53", "S 0.05 -3.64 -1.62", "W 1.57 -2.75 -0.01", "S 3.10 -3.64 1.56", "S 3.16 -3.63 -1.58", "S -3.17 -3.63 1.51", "S -3.15 -3.70 -1.64", "W -3.19 -0.04 -0.19", "S -1.36 -0.86 -1.25"], "landing_from_above": ["Cd -0.47 0.61 1.25", "W 3.18 -0.07 0.03", "S 4.76 -0.90 1.56", "S 4.71 -0.95 -1.59", "S -3.13 1.82 1.50", "S -3.17 1.82 -1.64", "S 1.49 -0.88 1.42", "W -1.59 2.76 -0.12", "S 0.07 1.69 -1.49", "S -1.56 4.54 1.49", "W 1.52 2.78 -0.12", "S 3.04 1.83 1.50", "S 3.12 1.71 -1.59", "S 1.53 4.55 1.51", "S 1.61 4.58 -1.63", "W -1.62 -2.73 -0.09", "S -0.05 -3.58 1.52", "S 0.07 -3.58 -1.59", "W 1.64 -2.75 0.01", "S 3.15 -3.68 1.56", "S 3.17 -3.61 -1.60", "S -3.17 -3.62 1.52", "S -3.15 -3.67 -1.62", "W -3.13 0.00 -0.09", "S -1.33 -0.85 -1.34"], "landing_from_below": ["Cd 1.07 -0.61 -1.87", "W 3.16 -0.02 -0.03", "S 4.71 -0.88 1.55", "S 4.74 -0.94 -1.58", "S -2.98 1.73 1.44", "S -3.20 1.85 -1.71", "S 1.32 -0.76 1.26", "W -1.58 2.74 -0.20", "S 0.06 1.76 -1.51", "S -1.54 4.48 1.46", "W 1.59 2.79 -0.15", "S 3.05 1.84 1.50", "S 3.18 1.77 -1.63", "S 1.55 4.54 1.49", "S 1.64 4.61 -1.65", "W -1.62 -2.78 -0.14", "S -0.06 -3.57 1.51", "S 0.06 -3.64 -1.63", "W 1.59 -2.72 -0.03", "S 3.11 -3.63 1.55", "S 3.18 -3.64 -1.58", "S -3.16 -3.61 1.50", "S -3.17 -3.72 -1.65", "W -3.17 0.00 -0.20", "S -1.48 -0.93 -1.48"], "top_of_the_path": ["Cd 0.39 -0.23 -0.52", "W 3.20 -0.06 0.07", "S 4.76 -0.90 1.63", "S 4.72 -0.96 -1.53", "S -2.96 1.71 1.40", "S -3.21 1.85 -1.73", "S 1.50 -0.86 1.59", "W -1.57 2.78 -0.24", "S 0.03 1.88 -1.68", "S -1.53 4.49 1.44", "W 1.56 2.81 -0.18", "S 3.03 1.87 1.51", "S 3.17 1.71 -1.58", "S 1.53 4.54 1.47", "S 1.63 4.62 -1.67", "W -1.65 -2.75 -0.18", "S -0.10 -3.56 1.51", "S 0.11 -3.60 -1.58", "W 1.65 -2.74 0.07", "S 3.16 -3.68 1.63", "S 3.19 -3.61 -1.53", "S -3.17 -3.59 1.47", "S -3.19 -3.73 -1.67", "W -3.19 -0.03 -0.24", "S -1.61 -0.97 -1.68"]}, "run_times": ["relaxation with r²SCAN+rVV10 in our DFT code (3 atoms): 5 s on 8 vCPUs (AMD EPYC).", "starting structures, relaxed by the learned potential PET-MAD-S 1.6 (77 atoms): 60 s on 4 vCPUs (AMD EPYC).", "r²SCAN+rVV10 relaxations in our DFT code, with searches for lower electronic states, 32 runs (77 to 78 atoms): 67 to 273 s each on 16 vCPUs (AMD EPYC, AMD EPYC 9755, Intel Xeon).", "a search for resting places and paths, by the learned potential PET-MAD-S 1.6 (78 atoms): 490 s on 8 vCPUs (AMD EPYC).", "r²SCAN+rVV10 climbing elastic band in our DFT code, with a search for lower electronic states at its top (78 atoms): 419 s on 16 vCPUs (AMD EPYC 9755).", "single points in our DFT code, with searches for lower electronic states, by r²SCAN+rVV10, rev-vdW-DF2, RPBE, 5 runs (1 to 78 atoms): 16 to 1,549 s each on 16 vCPUs (AMD EPYC, AMD EPYC 9755, Intel Xeon Platinum 8259CL).", "HSE06+rVV10 single point in our DFT code, started from r²SCAN+rVV10's, with searches for lower electronic states, 4 runs (1 to 78 atoms): 13 to 69 s each on one H100.", "single points in our DFT code, with searches for lower electronic states, by r²SCAN+rVV10 (77 atoms): 672 s on 16 vCPUs (Intel Xeon).", "HSE06+rVV10 single point in our DFT code, started from r²SCAN+rVV10's, with searches for lower electronic states (77 atoms): 36 s on one H200.", "r²SCAN+rVV10 relaxation of the solid metal in our DFT code (2 atoms): 7 s on 8 vCPUs (AMD EPYC)."]}